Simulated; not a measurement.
{"formula": "Ni6Cu2N", "space_group": "Fm-3m", "property": "Bader charges", "method": {"name": "r²SCAN, with Bader's analysis of the density", "program": "our DFT code", "known_error": "In our tests on over 100 crystals, our DFT code's and VASP's mean charges of an element differed by 0.01 e in the median, and by about 0.3 e at most, in perchlorates, where our DFT code's match a calculation with all the electrons."}, "notes": ["A Bader charge is not an oxidation state: in a salt it's usually smaller, and in an alloy it also counts how the atoms share the space.", "Our own script averages the atoms' charges, and gives any maximum of the density on a bond between two like atoms of a non-metal or metalloid to those atoms.", "Electrons between the atoms, as in an electride, count as an atom's unless the density has a maximum there."], "values": {"mean_charges_e": {"Ni": 0.17, "Cu": 0.05, "N": -1.12}, "mean_basin_volumes_Å3": {"Ni": 10.4, "Cu": 11.2, "N": 7.2}}, "structure": {"cell": {"a": 7.17}, "sites": [["Ni", "24e", 0.2569, 0, 0], ["Cu", "8c", 0.25, 0.25, 0.25], ["N", "4a", 0, 0, 0]], "relaxed_in": "r²SCAN", "starting_structure": "a calculated one from the Alexandria database"}, "ground_state": {"method": "r²SCAN", "program": "our DFT code", "energy_above_hull_meV_per_atom": 18, "magnetic_order": "none"}, "run_times": {"this_property": ["Our DFT code, r²SCAN single point with Bader charges (9 atoms, 1,024 k-points): 16 s on 4 vCPUs (AMD EPYC)."]}}